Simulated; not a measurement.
{"property": "segregation of a dopant, solute or vacancy to a planar fault", "host": "Rh", "host_structure": "fcc", "fault": "intrinsic stacking fault on (1 1 1)", "guest": "S on a site of Rh", "series": ["Guests on sites of Rh at the intrinsic stacking fault on (1 1 1) in fcc Rh"], "definition": "A segregation energy is that of the cell with the guest at a site, less that with it at the reference, 12.1 Å from the fault's middle. A negative one means that the fault binds the guest.", "method": "r²SCAN, with plane waves and PAW, in a fixed periodic cell of 132 sites, in which the faults lie 24 Å apart and the guest 9.3 Å from its images. The learned potential PET-MAD, which knows no charge, relaxed 15 starts, with the guest or its neighbours pushed off each site. r²SCAN relaxed every atom, from each ideal site and from a form off it, keeping each start's symmetry. The plane waves faded out smoothly about a cutoff of 450 eV, with Gaussian smearing of 0.2 eV, and energies are taken to zero width. It was relaxed on 4×4×1 k-points, and its energy is on 7×7×2. The DFT code's search for lower electronic states ran on each final structure, on the coarser mesh, and included magnetic ones. PBEsol and RPBE repeated the main sites as single points on r²SCAN's structures, at 360 and 360 eV. The structures were scaled by 0.995 for PBEsol and 1.014 for RPBE, which brings the pure host to that functional's own volume. There is no spin–orbit coupling, and no vibration or temperature. Neighbours are listed out to 3.28 Å, or to 1.22 times the nearest one's distance if that is more.", "known_errors": "No segregation energy has been checked directly. The changes that they imply in an intrinsic fault's energy missed their check against four measured alloys of Cu and Ag, with 5 to 10% of solute: all fell, as measured, but the median error was 75% (8 mJ/m²), and the three of Cu fell too far. Wider or longer cells, or denser k-meshes, moved the energies of ten substitutional solutes in nonmagnetic elemental metals by 0.005 eV (5%) on average, and at most by 0.02. Larger cells weren't tried in compounds. A search with three times the starts and no symmetry changed one of 13 cases drawn at random, none of them an interstitial, by over 0.01 eV. That was Ni in TiN, by 0.06, which can leave its site in several directions. A metal's expansion is an estimate, corrected by the finer mesh's stress and a guessed stiffness, and can differ by 0.05 Å from its relaxed structure's.", "doubts": ["Some of these results are doubtful; see the notes after them."], "segregation_energy_on_the_site_nearest_the_fault's_middle_eV": {"r2SCAN": -0.16, "PBEsol": -0.161, "RPBE": -0.145}, "agreement": "The methods agree on the sign. They span 0.016, or 10% of their mean size.", "sites": [{"height_ang": -1.11, "segregation_energy_eV": {"r2SCAN": -0.16, "PBEsol": -0.161, "RPBE": -0.145}, "r2SCAN": {"without_the_guest": {"stacking": "hexagonal", "neighbours_ang": "9 Rh at 2.687, 3 Rh at 2.702", "bader_charge_e": -0.01}, "neighbours_ang": "2 Rh at 2.319, 2 Rh at 2.360, 1 Rh at 2.684, 2 Rh at 2.771, 2 Rh at 2.942, 2 Rh at 3.117, 2 Rh at 3.259", "move_off_the_site_ang": 0.59, "bader_charge_e": -0.32, "segregation_on_the_coarser_mesh_eV": -0.214}}, {"height_ang": -3.3, "segregation_energy_eV": {"r2SCAN": -0.054, "PBEsol": -0.053, "RPBE": -0.047}, "r2SCAN": {"without_the_guest": {"stacking": "cubic", "neighbours_ang": "6 Rh at 2.684, 6 Rh at 2.688", "bader_charge_e": 0.01}, "neighbours_ang": "2 Rh at 2.308, 2 Rh at 2.364, 1 Rh at 2.662, 2 Rh at 2.762, 1 Rh at 2.850, 2 Rh at 3.103, 2 Rh at 3.176, 1 Rh at 3.249", "move_off_the_site_ang": 0.59, "bader_charge_e": -0.32, "segregation_on_the_coarser_mesh_eV": -0.072}}, {"height_ang": -5.49, "segregation_energy_eV": {"r2SCAN": 0.008}, "r2SCAN": {"without_the_guest": {"stacking": "cubic", "neighbours_ang": "3 Rh at 2.683, 9 Rh at 2.688", "bader_charge_e": 0.0}, "neighbours_ang": "2 Rh at 2.333, 2 Rh at 2.341, 1 Rh at 2.737, 2 Rh at 2.761, 1 Rh at 2.794, 2 Rh at 3.123, 2 Rh at 3.145, 1 Rh at 3.259", "move_off_the_site_ang": 0.57, "bader_charge_e": -0.33, "segregation_on_the_coarser_mesh_eV": 0.022}}, {"height_ang": -9.88, "segregation_energy_eV": {"r2SCAN": -0.007}, "r2SCAN": {"without_the_guest": {"stacking": "cubic", "neighbours_ang": "12 Rh at 2.688", "bader_charge_e": 0.0}, "neighbours_ang": "2 Rh at 2.331, 2 Rh at 2.344, 3 Rh at 2.760, 1 Rh at 2.768, 2 Rh at 3.132, 2 Rh at 3.137, 1 Rh at 3.258", "move_off_the_site_ang": 0.58, "bader_charge_e": -0.33, "segregation_on_the_coarser_mesh_eV": 0.004}}, {"height_ang": 12.07, "role": "the reference", "stands_at_eV": 0.0, "r2SCAN": {"without_the_guest": {"stacking": "cubic", "neighbours_ang": "12 Rh at 2.688", "bader_charge_e": 0.0}, "neighbours_ang": "2 Rh at 2.335, 2 Rh at 2.346, 2 Rh at 2.758, 2 Rh at 2.763, 2 Rh at 3.127, 2 Rh at 3.132, 1 Rh at 3.264", "move_off_the_site_ang": 0.57, "bader_charge_e": -0.33}}], "change_in_the_fault's_energy_for_each_percent_of_those_sites_mJ_per_m2": {"about": "It's an estimate for dilute guests spread at random, with no segregation. One part sums the energies on the 6 atomic planes of Rh nearest the fault, and is uncertain by about 1.1, from the reference alone. The other is from the fault's own stress, as each per cent changes the lattice by +0.051%, taken as alike along all axes.", "r2SCAN": -11.3, "its_parts": {"from_the_sites": -10.5, "from_the_lattice": -0.8}}, "relaxation_volume_at_the_reference_from_the_cell's_pressure_r2SCAN_ang3": 2.1, "clean_fault_r2SCAN": {"energy_mJ_per_m2": 248, "expansion_along_the_normal_ang": 0.0, "volume_for_each_site_ang3": 13.73}, "perfect_crystal_r2SCAN": {"space_group": "Fm-3m (225)", "unstrained_cell_to_which_the_indices_refer": {"a_ang": 3.801, "b_ang": 3.801, "c_ang": 3.801, "alpha": 90.0, "beta": 90.0, "gamma": 90.0}, "bulk_modulus_at_fixed_shape_and_sites_GPa": 281}, "structures_r2SCAN": {"about": "The atoms are those nearest the guest, in Å from it, with z along the fault's normal.", "cell_ang": [[8.063, -4.655, 0.0], [0.0, 9.311, 0.0], [0.0, 0.0, 24.144]], "at_a_height_of_-1.11_ang": ["S 0.000 0.000 0.000", "Rh 0.993 1.015 1.833", "Rh -0.383 -1.368 1.833", "Rh 2.313 0.228 -0.412", "Rh 0.959 -2.117 -0.412", "Rh -1.736 1.002 1.785", "Rh 0.951 2.570 -0.409", "Rh -1.750 -2.109 -0.409", "Rh 0.951 0.999 -2.599", "Rh -0.389 -1.323 -2.599", "Rh -3.083 0.216 -0.407", "Rh -1.728 2.562 -0.407", "Rh 2.330 -1.345 1.837", "Rh -1.729 0.998 -2.577", "Rh 2.300 -1.328 -2.601", "Rh -3.067 -1.329 1.811", "Rh -0.383 3.321 1.811", "Rh -0.381 0.220 4.026", "Rh 3.668 0.993 1.827", "Rh 0.975 -3.673 1.827", "Rh -3.061 -1.321 -2.586", "Rh -0.386 3.311 -2.586", "Rh 3.665 -2.116 -0.392", "Rh 3.661 2.527 -0.395", "Rh -0.358 -4.434 -0.395", "Rh 3.655 0.998 -2.592", "Rh 0.963 -3.664 -2.592", "Rh 2.313 0.213 4.021", "Rh 0.972 -2.110 4.021", "Rh 2.311 3.320 -2.582"], "at_the_reference": ["S 0.000 0.000 0.000", "Rh -1.356 -1.871 -0.339", "Rh 1.356 -1.871 -0.339", "Rh -1.358 -0.307 1.888", "Rh 1.358 -0.307 1.888", "Rh 2.692 0.488 -0.350", "Rh -2.692 0.488 -0.350", "Rh 0.000 -1.062 -2.551", "Rh 0.000 2.043 1.862", "Rh 1.347 2.802 -0.339", "Rh -1.347 2.802 -0.339", "Rh 1.342 1.256 -2.536", "Rh -1.342 1.256 -2.536", "Rh 0.000 -2.664 1.886", "Rh 2.682 2.025 1.854", "Rh -2.682 2.025 1.854", "Rh -2.684 -1.067 -2.532", "Rh 2.684 -1.067 -2.532", "Rh 0.000 -4.208 -0.328", "Rh -2.700 -2.649 1.876", "Rh 2.700 -2.649 1.876", "Rh 0.000 -1.093 4.082", "Rh 0.000 3.560 -2.519", "Rh -4.019 -1.882 -0.331", "Rh 4.019 -1.882 -0.331", "Rh -1.342 -3.413 -2.522", "Rh 1.342 -3.413 -2.522", "Rh -4.029 -0.316 1.867", "Rh 4.029 -0.316 1.867", "Rh 1.344 1.235 4.065"]}, "notes_on_the_results": {"doubts": ["The guest lies 0.57 Å off its site at the reference, and not every direction was tried at each site. "]}, "run_times": ["r²SCAN relaxation of the perfect crystal, in the DFT code (1 atoms): 13 s on 8 vCPUs (AMD EPYC).", "r²SCAN relaxation of a fault, with single points of it and of the perfect crystal, in the DFT code (11 atoms): 267 s on 16 vCPUs (AMD EPYC).", "a search of a guest's sites and forms on the learned potential PET-MAD (132 atoms): 98 s on 16 vCPUs (AMD EPYC).", "r²SCAN runs of the wide cell without a guest, in the DFT code, 2 runs (132 atoms): 101 to 260 s each on 16 vCPUs (AMD EPYC).", "r²SCAN relaxation and single point of a guest at one site, in the DFT code, 10 runs (132 atoms): 901 to 6,020 s each on 16 vCPUs (AMD EPYC, Intel Xeon).", "PBEsol search for the perfect crystal's volume, in the DFT code (1 atoms): 7 s on 8 vCPUs (AMD EPYC).", "PBEsol single points on r²SCAN's structures, in the DFT code, 3 runs (132 atoms): 711 to 863 s each on 16 vCPUs (AMD EPYC).", "RPBE search for the perfect crystal's volume, in the DFT code (1 atoms): 8 s on 8 vCPUs (AMD EPYC).", "RPBE single points on r²SCAN's structures, in the DFT code, 3 runs (132 atoms): 845 to 956 s each on 16 vCPUs (AMD EPYC)."]}